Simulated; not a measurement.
{"formula": "SrZr4(PO4)6", "space_group": "R-3", "property": "doping limits", "method": {"name": "r²SCAN supercells of the charged native defects, at one k-point, corrected for their size, and set against HSE06's band edges", "program": "VASP 6.6.1, with our DFT code for the band edges and the permittivity, and pydefect 0.10.1 for the correction", "known_error": "Where two crystals' limits differed by 0.75 eV or more, the one with the lower value had reached the higher measured carrier density in 26 of 26 p-type pairs, mostly against three oxides, and 36 of 47 n-type ones, and in wide gaps the limits can be too hopeful by 0.7 eV or more."}, "notes": ["The limits are from vacancies of Sr, Zr, P and O; the vacancy of a whole PO₄ ion; interstitial Sr, Zr, P and O; the antisites O on Sr, O on Zr, O on P, Sr on O, Zr on O, Zr on Sr, P on O, P on Sr, P on Zr, Sr on Zr and Zr on P. Of the sites of O, only three were calculated. Net charges are in brackets, with any spin. With its electrons paired, each is taken at its usual charges, or, if it has none, at growing charges of both signs, up to one that is too great for it, and beyond 4 only as far as its ions' full charges lead. Unpaired electrons are tried where one of those states has a level for them. A listed state needn't be the defect's stable one anywhere in the gap, and at a high charge may include carriers that the host traps beside it. No molecular ion was calculated as an interstitial. The supercell has 105 atoms, and its images lie 9.3 Å apart. There, at one mean-value k-point, away from Γ, VASP relaxed 171 defect structures with PBEsol, and then, with r²SCAN, each defect's best at each charge that it held. A relaxation stops, often at its first step in the second functional, once it is predicted to gain under 4 meV more in the first or 8 meV in the second, and that gain is counted. One that runs out of steps may have up to 50 meV left. The size correction (after Kumagai and Oba) uses a static permittivity of 8.9 to 11.9 by axis.", "A limit is the Fermi level at which the first of these native defects costs nothing, and says nothing of whether a dopant dissolves or is shallow.", "Aligned by the mean electrostatic potential, HSE06's valence-band top lies 0.81 eV below r²SCAN's, and its conduction-band bottom 0.39 eV above r²SCAN's, whose gap is 5.21 eV with the supercell's settings. HSE06 can make a gap this wide too narrow, and both limits too hopeful. In our tests the limits were up to 0.7 eV too hopeful in main-group oxides and nitrides, and the gaps fell shortest in salts, while those of titanates and a tantalate were about right. The chemical potentials are bounded by the crystal's competing phases, calculated in our DFT code with r²SCAN at 0 K, and by O₂ at 1000 K and 1 bar, with free energies from CODATA and the NIST-JANAF tables. Any lower form of its own formula is ignored.", "The remaining notes are on the crystal's structure and ground state.", "The gap in r²SCAN is typically 20 to 30% too narrow, by our tests."], "structure": {"cell": {"a": 8.738, "c": 23.458}, "sites": [["Sr", "3a", 0, 0, 0], ["Zr", "6c", 0, 0, 0.1496], ["Zr", "6c", 0, 0, 0.3559], ["P", "18f", 0.0083, 0.2907, 0.7476], ["O", "18f", 0.0025, 0.1822, 0.0881], ["O", "18f", 0.0035, 0.8086, 0.1972], ["O", "18f", 0.0568, 0.2201, 0.4029], ["O", "18f", 0.0652, 0.2187, 0.6975]], "relaxed_in": "r²SCAN", "starting_structure": "a calculated one from the Materials Project"}, "values": {"host_band_gap_eV": 6.41, "p_type_limit_above_valence_band_eV": null, "n_type_limit_below_conduction_band_eV": null, "growth_for_these_limits": "the best for each doping", "are_only_lower_bounds": true}, "ground_state": {"method": "r²SCAN", "program": "our DFT code", "energy_above_hull_meV_per_atom": 0, "magnetic_order": "none"}, "notes_on_the_results": {"notes": ["p-type limit: not settled, since a calculation gave no energy for interstitial P (5+), which might pin first. The structures that did settle put it at 2.03 eV or more, counted from the valence-band top into the gap. With the Fermi level at that value, interstitial Sr (2+) costs nothing. This is with chemical potentials, counted from the elements at 0 K, of −7.60 eV for Sr, −9.36 eV for Zr, −5.77 eV for P and −1.10 eV for O, in equilibrium with O₂ gas at 1000 K and 1 bar, solid ZrP₂O₇ (structure by analogy) and solid Zr₂O(PO₄)₂ from the Materials Project. The limit depends on how stable solid ZrP₂O₇ really is, for which only a predicted structure was used.", "In that growth, with the Fermi level at the valence-band top, the formation energies, in the order in which the donors would pin it, are −4.06 eV for interstitial Sr (2+), −4.88 eV for Sr on O (4+), −2.24 eV for the O vacancy (2+), −4.01 eV for interstitial Zr (4+), −2.72 eV for the PO₄ vacancy (3+), −2.70 eV for Sr on O (3+, spin 1/2), −1.29 eV for Zr on Sr (2+), −3.51 eV for Zr on O (6+), −2.51 eV for Zr on O (5+, spin 1/2), −1.44 eV for interstitial Zr (3+, spin 1/2), −1.13 eV for Zr on O (4+), −1.37 eV for P on O (5+), −0.35 eV for Sr on O (2+), 1.33 eV for P on O (4+, spin 1/2), 2.13 eV for Zr on O (3+, spin 1/2), 1.78 eV for the PO₄ vacancy (2+, spin 1/2), 3.06 eV for P on O (3+), 1.30 eV for interstitial Sr (+, spin 1/2), 1.84 eV for Zr on Sr (+, spin 1/2), 2.42 eV for P on Zr (+), 2.86 eV for the O vacancy (+, spin 1/2), 5.93 eV for Zr on O (2+), 5.96 eV for P on O (2+, spin 1/2), 3.21 eV for P on Sr (+), 8.55 eV for O on Zr (2+, spin 1), 8.75 eV for O on P (2+, spin 1/2), 8.12 eV for P on O (+), 8.53 eV for O on P (+), 9.50 eV for O on Zr (+, spin 3/2) and 10.48 eV for Zr on O (+, spin 1/2). Where a defect costs more at a greater charge, by these energies it never takes that charge with the Fermi level in the gap. For a lower form of Zr on O (6+) there is only a rough estimate from PBEsol, by which it would pin the Fermi level later. Interstitial Sr (2+) has 6 O at 2.60 to 2.66 Å.", "n-type limit: not settled, since a calculation gave no energy for interstitial O (2−), which might pin first. The structures that did settle put it at 1.83 eV or more, counted from the conduction-band bottom into the gap. With the Fermi level at that value, the Sr vacancy (2−) costs nothing. This is with chemical potentials, counted from the elements at 0 K, of −4.21 eV for Sr, −4.11 eV for Zr, 0.00 eV for P and −3.56 eV for O, in equilibrium with elemental P, solid ZrO₂ from the Materials Project and solid Sr₃(PO₄)₂ from the Materials Project.", "In that growth, with the Fermi level at the conduction-band bottom, the formation energies, in the order in which the acceptors would pin it, are −3.65 eV for the Sr vacancy (2−), −2.63 eV for Sr on Zr (2−), −2.62 eV for the Zr vacancy (4−), 0.01 eV for the P vacancy (5−), 0.18 eV for P on O (−), 1.17 eV for the Zr vacancy (3−, spin 1/2), 0.40 eV for Zr on P (−), 2.41 eV for O on Zr (5−, spin 1/2), 2.20 eV for the P vacancy (4−, spin 1/2), 2.37 eV for O on Sr (2−), 5.05 eV for O on Zr (4−), 2.69 eV for Sr on O (2−), 4.35 eV for Zr on O (3−, spin 1/2), 6.05 eV for Zr on O (4−), 6.14 eV for O on P (4−, spin 1/2), 2.20 eV for the Sr vacancy (−, spin 1/2), 2.28 eV for Sr on Zr (−, spin 1/2), 7.82 eV for O on P (3−), 5.92 eV for Zr on O (2−), 3.11 eV for Sr on O (−, spin 1/2), 8.60 eV for O on Zr (2−), 10.37 eV for O on P (2−, spin 1/2), 6.08 eV for O on Sr (−, spin 1/2), 6.40 eV for Zr on O (−, spin 1/2), 13.24 eV for O on Zr (−, spin 1/2) and 14.36 eV for O on P (−). Where a defect costs more at a greater charge, by these energies it never takes that charge with the Fermi level in the gap. For a lower form of O on Zr (4−), O on P (5−) and a lower form of Zr on O (2−) there is only a rough estimate from PBEsol, by which each would pin the Fermi level later. Around the Sr vacancy (2−), its 6 nearest O (at first 2.60 Å away) move about 0.15 Å outwards.", "O on Sr (2+), O on Sr (+), O on Zr (4+), O on Zr (3+), O on P (3+), P on O (7+), P on O (6+), P on Sr (3+) and P on Sr (2+) are left out, since each doesn't hold that charge here, and takes electrons from the valence band or from distant atoms. Sr on O (4−), Sr on O (3−), P on O (3−) and P on O (2−) are left out, since each doesn't hold that charge here, and gives electrons to the conduction band or to distant atoms. O on Sr (4−), O on Zr (6−), O on Zr (3−) and O on P (7−) are left out, since each gave no energy, so a limit may in truth lie deeper in the gap. Whether a defect holds a charge was tested only in PBEsol or r²SCAN, so a state that is left out might be held with the Fermi level between r²SCAN's band edge and HSE06's. One of the runs for each of O on P (+), Sr on O (4+), P on O (7+), O on Zr (4−), O on P (5−) and Sr on O (2−) gave no usable energy, so a cheaper form may have been missed. A hole or an electron in a wide orbital that is made of a band's own states is taken to move with that band's edge from r²SCAN to HSE06. The formation energies above include that change, which is 0.81 eV for O on P (2+, spin 1/2) and 0.81 eV for the Sr vacancy (−, spin 1/2)."]}, "run_times": {"this_property": ["Our DFT code, r²SCAN single point (35 atoms, 25 k-points): 13 s on 4 vCPUs (AMD EPYC).", "Our DFT code, HSE06 single point with band energies (35 atoms, 16 k-points, bands at 1 k-point): 96 s on 16 vCPUs (AMD EPYC).", "Our DFT code, r²SCAN single point with band energies (35 atoms, 50 k-points, bands at 4 k-points): 13 s on 16 vCPUs (AMD EPYC).", "Our DFT code, r²SCAN DFPT Γ-point phonons, permittivity and Born charges with their ground state (35 atoms, 25 k-points, further k-points of its own for the field's response): 83 s on 16 vCPUs (AMD EPYC).", "pydefect, finite-size charge corrections, 208 runs: 2 to 4 s each on 4 vCPUs, summing to 10 min.", "Its runs, timed or not, include those on the perfect crystal, and any on an element, but not those behind its hull of competing phases."]}}